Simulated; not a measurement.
{"series": "A molecule parts over two of the surface's atoms (the etchant: HX; the proton's relay: none; the surface: Ir(111), with a quarter layer of O in fcc hollows (2×2); the earlier steps: 1 × HX on one O; the atoms to which its halves are drawn: Ir and OH)", "what_changes": "the halogen X", "about": "These values are gathered from the members' own records, and the series may have further members that aren't given here. A pair of members is compared in the methods that have both. The methods disagree on it if two put it in opposite orders, each by more than any stated margin, and it's otherwise too close to tell if one is within that margin. Signs are counted likewise. A percentage is null where the mean size is within the margin. Agreement between methods doesn't show that they're right.", "quantities": [{"quantity": "the largest rise on the whole way from the reactants to the products, any desorption included, in eV", "methods_and_checks": ["Plane-wave PAW DFT on slabs in the DFT code, with no zero-point terms. A learned potential proposed the structures, r²SCAN+rVV10 converged them, and any other method is a single point on those. This sort of step hasn't been checked against measurements. Where 17 saddles from the same search were set against experiments, mostly for small molecules on silicon and metals, r²SCAN+rVV10's energy from the gas was off by 0.38 eV on average (70% of their mean size), and too low in 16. In a related check of 14 measured bonds of H, O, Cl and I atoms to metals, r²SCAN+rVV10 overbound by a mean 12% (28% in the four with a halogen), where RPBE erred by 5%. RPBE has no dispersion term, so can put a state that dispersion binds, as it does a large adsorbed molecule, far too high. The methods' agreement is therefore also counted without it."], "members": [{"member": "F", "note": "No saddle was found.", "r²SCAN+rVV10": 1.46, "rev-vdW-DF2": 1.24, "RPBE": 0.64}, {"member": "Cl", "note": "No saddle was found. In r²SCAN+rVV10 its surface after the step lies 0.18 eV above the lowest product found, so a better way to the gas may need up to that much less.", "r²SCAN+rVV10": 1.12, "rev-vdW-DF2": 0.91, "RPBE": 0.31}, {"member": "Br", "note": "A path with no barrier was found. The rise from the adsorbed complex is unknown. Its path starts after some of the surface's atoms have changed their bonds, whose barrier wasn't calculated."}], "agreement": {"margin": 0.03, "all methods but RPBE": {"on_each_member's_sign": {"agree": 2, "disagree": 0}, "on_each_pair's_order": {"agree": 1, "disagree": 0}}, "all methods": {"on_each_member's_sign": {"agree": 2, "disagree": 0}, "on_each_pair's_order": {"agree": 1, "disagree": 0}}, "rev-vdW-DF2 against r²SCAN+rVV10": {"on_each_member's_sign": {"agree": 2, "disagree": 0}, "on_each_pair's_order": {"agree": 1, "disagree": 0}, "mean_difference": -0.215, "mean_absolute_difference_as_percent_of_the_mean_size": 16.7, "mean_absolute_difference_in_changes_between_members_as_percent_of_their_mean_size": 2.9}, "RPBE against r²SCAN+rVV10": {"on_each_member's_sign": {"agree": 2, "disagree": 0}, "on_each_pair's_order": {"agree": 1, "disagree": 0}, "mean_difference": -0.815, "mean_absolute_difference_as_percent_of_the_mean_size": 63.2, "mean_absolute_difference_in_changes_between_members_as_percent_of_their_mean_size": 2.9}}}, {"quantity": "the adsorption energy, in eV", "methods_and_checks": ["Plane-wave PAW DFT on slabs in the DFT code, with no zero-point terms. A learned potential proposed the structures, r²SCAN+rVV10 converged them, and any other method is a single point on those. This sort of step hasn't been checked against measurements. Where 17 saddles from the same search were set against experiments, mostly for small molecules on silicon and metals, r²SCAN+rVV10's energy from the gas was off by 0.38 eV on average (70% of their mean size), and too low in 16. In a related check of 14 measured bonds of H, O, Cl and I atoms to metals, r²SCAN+rVV10 overbound by a mean 12% (28% in the four with a halogen), where RPBE erred by 5%. RPBE has no dispersion term, so can put a state that dispersion binds, as it does a large adsorbed molecule, far too high. The methods' agreement is therefore also counted without it."], "members": [{"member": "F", "rev-vdW-DF2": -0.34, "RPBE": -0.02}, {"member": "Br", "note": "Its own record lists a doubt. Its path starts after some of the surface's atoms have changed their bonds, whose barrier wasn't calculated.", "rev-vdW-DF2": -0.69, "RPBE": 0.01}]}, {"quantity": "the reaction energy, in eV", "methods_and_checks": ["Plane-wave PAW DFT on slabs in the DFT code, with no zero-point terms. A learned potential proposed the structures, r²SCAN+rVV10 converged them, and any other method is a single point on those. This sort of step hasn't been checked against measurements. Where 17 saddles from the same search were set against experiments, mostly for small molecules on silicon and metals, r²SCAN+rVV10's energy from the gas was off by 0.38 eV on average (70% of their mean size), and too low in 16. In a related check of 14 measured bonds of H, O, Cl and I atoms to metals, r²SCAN+rVV10 overbound by a mean 12% (28% in the four with a halogen), where RPBE erred by 5%. RPBE has no dispersion term, so can put a state that dispersion binds, as it does a large adsorbed molecule, far too high. The methods' agreement is therefore also counted without it."], "members": [{"member": "F", "r²SCAN+rVV10": 0.23, "rev-vdW-DF2": 0.23, "RPBE": -0.02}, {"member": "Cl", "note": "It's to the lowest product found, which is at another bond or site than the path. The path's own is -0.86 eV in r²SCAN+rVV10.", "r²SCAN+rVV10": -1.05, "rev-vdW-DF2": -1.0, "RPBE": -0.92}, {"member": "Br", "note": "Its own record lists a doubt. Its path starts after some of the surface's atoms have changed their bonds, whose barrier wasn't calculated.", "r²SCAN+rVV10": -1.58, "rev-vdW-DF2": -1.47, "RPBE": -1.3}], "agreement": {"margin": 0.03, "all methods but RPBE": {"on_each_member's_sign": {"agree": 3, "disagree": 0}, "on_each_pair's_order": {"agree": 3, "disagree": 0}}, "all methods": {"on_each_member's_sign": {"agree": 2, "disagree": 0, "too_close_to_tell": 1}, "on_each_pair's_order": {"agree": 3, "disagree": 0}}, "rev-vdW-DF2 against r²SCAN+rVV10": {"on_each_member's_sign": {"agree": 3, "disagree": 0}, "on_each_pair's_order": {"agree": 3, "disagree": 0}, "mean_difference": 0.0533, "mean_absolute_difference_as_percent_of_the_mean_size": 5.6, "mean_absolute_difference_in_changes_between_members_as_percent_of_their_mean_size": 6.1}, "RPBE against r²SCAN+rVV10": {"on_each_member's_sign": {"agree": 2, "disagree": 0, "too_close_to_tell": 1}, "on_each_pair's_order": {"agree": 3, "disagree": 0}, "mean_difference": 0.0533, "mean_absolute_difference_as_percent_of_the_mean_size": 23.1, "mean_absolute_difference_in_changes_between_members_as_percent_of_their_mean_size": 29.3}}}]}